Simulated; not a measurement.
{"material": "amorphous SiO₂/largely crystalline HfO₂ with an oxide layer of 75% Th and 25% Mo", "family": "dipole layers between amorphous silica and largely crystalline hafnia", "design": {"dopant": "Mo", "codopant": "Th", "share": 75}, "added_cations_1e14_per_cm2": {"Mo": 1.81, "Th": 5.44}, "method": "Learned potentials made this structure. NEP89 quenched the two films, and PET-MAD relaxed them, and then, with every mass set to 25 u, melted the middle of the stack at 5000 K, held it at 3200 K for 4.5 ps, cooled it to 1400 K in 9 ps and then to 100 K, and relaxed it. r²SCAN at 500 eV (PAW, Γ point, dipole correction) then relaxed it for up to 12 steps, towards 0.12 eV/Å. Atoms tagged 0 stayed where the potentials put them, and those tagged 2 moved as one body. The undoped stacks' and crystalline oxides' values were calculated beforehand in the DFT code, with the same PAW files. A threshold shift is the vacuum step of a blank, which is the same stack with a layer of HfO₂, less this stack's.", "check_against_measurements": "This method missed its check: for six elements, differences between mean shifts were 0.32 V off, where 0.25 was allowed and predicting no change gives 0.44. That supports a large change's direction, and not its size. The other quantities are unchecked. No measured shift was compared for Mo. No measured shift was compared for Th.", "limits": "There is no silicon channel, gate metal or fixed charge, and the layer was put at the interface by hand. The potentials have no explicit long-range electrostatics. PET-MAD's energies favour large dipoles more than r²SCAN's do, so it probably exaggerates differences between layers. The slab's free faces can set its gap. The melt's height is fixed by an assumed volume for each oxide, which the added thickness mostly repeats.", "note": "This is one small glass. Its step scatters from glass to glass by 0.6 to 1.2 V, depending on the layer, so only the mean of many is a prediction. A state's shares are as the DFT code divides it among the atoms, and another division would give other shares.", "zero_of_the_shifts": "The blank only adds HfO₂ to HfO₂, which should shift nothing, yet its vacuum step lies 0.26 ± 0.05 V from that of the stack with no layer, for an unknown cause. So the zero of these shifts is unsure by about that much, and those from the blank were mostly more negative than the measured ones.", "threshold_shift_of_all_cells_V": {"mean": -0.302, "standard_error": 0.068, "cells": 125, "mean_from_the_stack_with_no_layer": -0.033}, "r2SCAN": {"vacuum_step_hafnia_less_silica_eV": -1.48, "slab_gap_eV": 2.654, "highest_filled_state_shares": {"O": 0.95, "Si": 0.0, "Hf": 0.03, "Mo": 0.0, "Th": 0.01}, "lowest_empty_state_shares": {"O": 0.36, "Si": 0.0, "Hf": 0.02, "Mo": 0.59, "Th": 0.03}, "threshold_shift_V": -0.311, "largest_force_left_eV_per_angstrom": 0.211, "dopants": {"Mo": {"effective_coordination_number": 4.0, "oxygen_bond_angstrom": 1.784, "share_of_its_oxygens_on_Si": 0.0, "share_of_its_oxygens_on_Hf": 0.25}, "Th": {"effective_coordination_number": 5.73, "oxygen_bond_angstrom": 2.334, "share_of_its_oxygens_on_Si": 0.35, "share_of_its_oxygens_on_Hf": 0.52}}, "Si_O_Si_bridges": 42, "oxygens_on_one_Si": 12, "O_O_bonds": 0}, "structure_from_the_learned_potentials": {"cell_angstrom": [10.5, 10.5, 30.0], "elements": "O O Si O Si O Si O O O O Si O Si O O Si O O O O O O Si O O O O Si O O O Si Si Si O O Si O O Si O Si O O Si Si O O Si O Si Si O Si Si O O O O O O O O O O O Si O O Si Si Hf O O Hf O Hf Hf O O O O O O Hf O Hf O O O O O Hf Hf O Hf Hf O O Hf Hf O O Hf Hf Hf O O Hf O Hf O O O O O O Hf Hf O O O Hf O Hf O O O O O O O O O O O O Hf O O O Hf Hf O O O O O O Mo O O O Th O O Mo Th Th Th O Th O O O O O Th O", "tags": "11100011000100101010111111001111011110100100110001010000101110011011010122222211221222221121222212211121121121211122221212121121112111112112112111111111111111111111111111", "positions_angstrom": [[6.336, 2.988, 15.846], [5.466, 4.913, 9.806], [1.662, 8.015, 11.214], [10.055, 2.446, 9.037], [4.059, 4.326, 6.087], [10.076, 6.903, 7.878], [1.834, 5.088, 11.203], [0.81, 8.96, 15.694], [9.13, 8.247, 6.0], [6.52, 6.773, 7.841], [8.006, 0.011, 5.932], [4.509, 9.267, 10.526], [5.602, 4.932, 6.021], [1.937, 6.441, 5.779], [0.966, 7.624, 9.81], [5.473, 0.71, 6.669], [7.626, 7.3, 11.836], [7.048, 4.171, 8.073], [9.124, 7.078, 12.363], [9.766, 10.467, 7.785], [8.616, 0.492, 10.238], [5.366, 8.182, 9.722], [4.571, 0.18, 9.745], [3.495, 1.39, 9.558], [4.109, 2.88, 9.626], [0.882, 8.998, 12.211], [3.003, 5.303, 5.241], [2.064, 6.485, 7.404], [7.824, 1.617, 11.132], [6.77, 2.611, 10.375], [2.843, 5.214, 9.941], [0.437, 4.454, 10.636], [3.913, 1.186, 6.513], [6.311, 10.05, 12.869], [6.88, 4.077, 9.659], [5.016, 9.624, 12.036], [1.78, 6.544, 11.909], [9.46, 9.825, 6.295], [6.589, 6.21, 12.435], [7.665, 1.368, 8.126], [1.809, 9.397, 6.036], [7.723, 7.608, 10.196], [6.841, 5.403, 7.018], [6.835, 9.361, 8.045], [7.015, 0.899, 12.309], [9.672, 3.546, 10.303], [6.793, 7.977, 8.9], [0.389, 10.054, 5.511], [3.007, 0.001, 5.804], [5.045, 9.999, 15.753], [3.948, 2.685, 5.794], [4.0, 4.414, 9.166], [1.074, 7.456, 8.239], [0.328, 6.162, 5.474], [9.141, 1.09, 8.801], [9.542, 6.713, 6.352], [3.054, 8.676, 10.774], [3.537, 4.511, 7.567], [5.221, 0.726, 16.874], [4.97, 8.882, 20.896], [8.394, 4.561, 10.101], [3.166, 1.264, 7.959], [1.465, 8.93, 7.599], [9.109, 2.569, 11.517], [2.381, 4.106, 12.334], [2.218, 7.992, 5.274], [1.652, 0.983, 14.93], [5.153, 2.425, 16.815], [8.254, 5.712, 6.238], [2.52, 1.338, 10.862], [6.946, 0.243, 7.175], [1.92, 10.16, 15.838], [10.153, 8.79, 24.322], [3.149, 2.293, 22.753], [8.398, 4.697, 24.749], [8.402, 0.883, 23.234], [10.147, 2.295, 22.75], [4.9, 0.883, 23.237], [1.477, 5.461, 19.265], [4.893, 1.086, 21.072], [3.15, 7.541, 22.737], [1.401, 9.935, 24.754], [8.205, 8.894, 20.868], [8.404, 9.939, 24.755], [10.151, 5.013, 22.934], [6.652, 8.792, 24.326], [6.65, 10.268, 22.944], [1.403, 6.128, 23.217], [3.251, 1.319, 19.133], [8.345, 1.224, 21.018], [4.898, 9.938, 24.759], [8.874, 6.079, 17.273], [10.156, 7.541, 22.734], [3.152, 3.546, 24.335], [6.65, 3.549, 24.33], [8.399, 2.253, 24.706], [1.549, 10.479, 19.477], [10.149, 3.547, 24.332], [10.152, 10.267, 22.938], [6.485, 8.814, 18.901], [4.883, 10.287, 19.445], [7.146, 7.496, 17.023], [4.902, 2.251, 24.71], [3.292, 6.478, 19.139], [4.765, 5.057, 19.278], [1.401, 0.882, 23.232], [3.105, 2.631, 20.645], [10.163, 9.763, 19.587], [1.401, 7.492, 24.692], [10.188, 7.971, 20.7], [1.401, 4.691, 24.75], [10.199, 7.568, 16.946], [0.126, 4.188, 18.466], [1.524, 8.98, 20.958], [6.651, 5.014, 22.929], [8.404, 7.499, 24.688], [6.646, 2.294, 22.75], [3.153, 5.011, 22.936], [3.205, 7.852, 20.653], [8.402, 6.132, 23.215], [0.237, 7.175, 18.909], [4.902, 4.695, 24.751], [0.281, 2.783, 13.5], [3.151, 8.79, 24.325], [8.446, 6.432, 21.046], [6.706, 7.454, 20.575], [1.397, 2.248, 24.707], [4.986, 6.292, 21.026], [0.298, 1.625, 18.832], [5.756, 8.668, 16.281], [6.653, 7.544, 22.736], [0.61, 6.653, 14.462], [1.597, 4.05, 15.251], [1.5, 1.247, 21.107], [6.644, 0.926, 19.122], [4.921, 3.66, 20.722], [4.904, 7.498, 24.688], [7.895, 3.572, 19.647], [6.594, 2.332, 20.584], [3.151, 10.266, 22.941], [3.653, 2.737, 16.375], [1.364, 6.468, 21.07], [4.901, 6.13, 23.215], [8.187, 10.052, 19.309], [9.053, 0.653, 14.151], [7.382, 8.815, 12.681], [7.982, 3.499, 13.844], [5.594, 3.326, 18.169], [2.973, 4.003, 18.782], [1.705, 0.2, 17.345], [1.924, 5.773, 15.24], [6.434, 6.164, 18.704], [1.518, 3.927, 20.788], [6.609, 5.726, 15.988], [2.657, 2.109, 13.004], [3.461, 9.701, 15.528], [1.546, 6.252, 16.958], [9.308, 2.397, 14.326], [10.056, 2.896, 20.457], [1.546, 2.578, 17.167], [9.767, 8.691, 13.695], [9.549, 2.791, 16.103], [7.84, 4.175, 17.38], [3.589, 6.004, 14.731], [8.722, 8.739, 17.794], [8.678, 7.878, 15.488], [4.587, 3.043, 13.46], [3.199, 9.227, 19.072], [5.882, 4.68, 14.046], [5.793, 10.4, 14.362]]}, "structure_after_r2SCAN": {"cell_angstrom": [10.5, 10.5, 30.0], "elements": "O O Si O Si O Si O O O O Si O Si O O Si O O O O O O Si O O O O Si O O O Si Si Si O O Si O O Si O Si O O Si Si O O Si O Si Si O Si Si O O O O O O O O O O O Si O O Si Si Hf O O Hf O Hf Hf O O O O O O Hf O Hf O O O O O Hf Hf O Hf Hf O O Hf Hf O O Hf Hf Hf O O Hf O Hf O O O O O O Hf Hf O O O Hf O Hf O O O O O O O O O O O O Hf O O O Hf Hf O O O O O O Mo O O O Th O O Mo Th Th Th O Th O O O O O Th O", "tags": "11100011000100101010111111001111011110100100110001010000101110011011010122222211221222221121222212211121121121211122221212121121112111112112112111111111111111111111111111", "positions_angstrom": [[7.293, 2.073, 15.69], [5.536, 4.937, 9.827], [1.808, 7.983, 11.149], [10.055, 2.446, 9.037], [4.059, 4.326, 6.087], [10.076, 6.903, 7.878], [1.954, 4.994, 11.334], [1.371, 8.46, 15.339], [9.13, 8.247, 6.0], [6.52, 6.773, 7.841], [8.006, 0.011, 5.932], [4.612, 9.283, 10.522], [5.602, 4.932, 6.021], [1.937, 6.441, 5.779], [1.017, 7.589, 9.807], [5.473, 0.71, 6.669], [7.933, 7.226, 11.635], [7.048, 4.171, 8.073], [9.456, 7.082, 12.104], [9.766, 10.467, 7.785], [8.658, 0.483, 10.235], [5.47, 8.137, 9.826], [4.723, 0.154, 9.68], [3.682, 1.395, 9.493], [4.443, 2.808, 9.403], [1.109, 8.997, 12.165], [3.003, 5.303, 5.241], [2.064, 6.485, 7.404], [7.895, 1.603, 11.143], [6.865, 2.641, 10.43], [2.922, 4.926, 10.043], [0.535, 4.355, 10.804], [3.913, 1.186, 6.513], [6.534, 9.902, 12.766], [6.953, 4.092, 9.666], [5.119, 9.647, 12.034], [1.987, 6.53, 11.851], [9.46, 9.825, 6.295], [6.995, 6.055, 12.246], [7.665, 1.368, 8.126], [1.809, 9.397, 6.036], [7.891, 7.572, 10.024], [6.841, 5.403, 7.018], [6.835, 9.361, 8.045], [7.119, 0.837, 12.303], [9.757, 3.518, 10.341], [6.793, 7.977, 8.9], [0.389, 10.054, 5.511], [3.007, 0.001, 5.804], [5.627, 9.316, 15.637], [3.948, 2.685, 5.794], [4.113, 4.355, 9.141], [1.074, 7.456, 8.239], [0.328, 6.162, 5.474], [9.141, 1.09, 8.801], [9.542, 6.713, 6.352], [3.15, 8.698, 10.653], [3.537, 4.511, 7.567], [5.882, -0.04, 16.846], [5.912, 8.256, 20.549], [8.495, 4.542, 10.083], [3.166, 1.264, 7.959], [1.465, 8.93, 7.599], [9.169, 2.552, 11.569], [2.482, 4.187, 12.628], [2.218, 7.992, 5.274], [2.436, 0.424, 14.699], [6.016, 1.683, 16.594], [8.254, 5.712, 6.238], [2.78, 1.449, 10.83], [6.946, 0.243, 7.175], [2.57, 9.55, 15.561], [11.089, 8.168, 23.999], [4.085, 1.67, 22.43], [9.334, 4.074, 24.426], [9.338, 0.26, 22.911], [11.083, 1.673, 22.427], [5.836, 0.26, 22.914], [2.396, 4.862, 18.919], [5.791, 0.472, 20.716], [4.086, 6.918, 22.414], [2.337, 9.312, 24.431], [9.107, 8.26, 20.517], [9.34, 9.317, 24.432], [11.087, 4.391, 22.611], [7.588, 8.169, 24.003], [7.586, 9.645, 22.622], [2.339, 5.506, 22.894], [4.059, 0.758, 18.786], [9.271, 0.625, 20.712], [5.834, 9.316, 24.436], [9.633, 5.448, 16.869], [11.092, 6.919, 22.411], [4.088, 2.924, 24.012], [7.586, 2.927, 24.007], [9.335, 1.631, 24.383], [2.416, 9.85, 19.205], [11.085, 2.925, 24.009], [11.088, 9.645, 22.615], [7.374, 8.202, 18.547], [5.795, 9.684, 19.085], [7.901, 6.92, 16.792], [5.838, 1.629, 24.387], [4.213, 5.889, 18.814], [5.659, 4.446, 18.987], [2.337, 0.259, 22.909], [4.01, 2.024, 20.343], [11.072, 9.082, 19.268], [2.337, 6.87, 24.37], [11.097, 7.302, 20.351], [2.337, 4.068, 24.427], [10.99, 6.832, 16.543], [1.064, 3.562, 18.158], [2.428, 8.339, 20.653], [7.587, 4.392, 22.606], [9.34, 6.876, 24.365], [7.582, 1.671, 22.427], [4.089, 4.389, 22.613], [4.134, 7.251, 20.334], [9.338, 5.509, 22.892], [1.114, 6.515, 18.516], [5.838, 4.073, 24.428], [0.726, 2.215, 13.243], [4.087, 8.167, 24.002], [9.382, 5.804, 20.735], [7.613, 6.831, 20.259], [2.333, 1.626, 24.384], [5.878, 5.678, 20.731], [1.125, 1.005, 18.601], [6.446, 7.993, 15.975], [7.589, 6.922, 22.413], [1.083, 5.995, 14.452], [2.411, 3.305, 15.031], [2.426, 0.63, 20.818], [7.59, 0.305, 18.798], [5.829, 3.051, 20.432], [5.841, 6.875, 24.365], [8.786, 2.942, 19.321], [7.504, 1.705, 20.257], [4.087, 9.643, 22.618], [4.57, 2.035, 16.023], [2.262, 5.845, 20.727], [5.838, 5.508, 22.892], [9.126, 9.42, 18.964], [9.29, 0.335, 13.897], [7.577, 8.693, 12.456], [8.682, 3.438, 14.038], [6.419, 2.664, 17.907], [3.89, 3.408, 18.448], [2.425, -0.451, 17.084], [2.576, 5.093, 14.808], [7.342, 5.546, 18.492], [2.448, 3.315, 20.464], [7.152, 5.117, 15.883], [3.136, 1.989, 13.006], [4.073, 8.937, 15.38], [2.427, 5.527, 16.564], [9.778, 2.024, 14.171], [10.936, 2.33, 20.169], [2.481, 1.941, 16.98], [10.037, 8.566, 13.614], [10.294, 2.154, 15.889], [8.601, 3.539, 17.033], [4.215, 5.584, 14.362], [9.6, 8.078, 17.476], [9.218, 7.316, 15.208], [5.08, 2.983, 13.178], [4.099, 8.646, 18.783], [6.44, 4.509, 13.829], [6.231, 10.043, 14.327]]}, "run_times": ["melt and quench of 2 cells with the learned potential PET-MAD, 64 runs (170 atoms): 2,316 to 6,025 s each on 4 vCPUs (AMD EPYC, Intel Xeon).", "r²SCAN relaxation, 127 runs (170 atoms): 137 to 1,621 s each on 16 vCPUs (AMD EPYC, Intel Xeon).", "HSE06 single point, 4 runs (170 atoms): 528 to 2,302 s each on 16 vCPUs (AMD EPYC, Intel Xeon)."]}